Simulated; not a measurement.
{"formula": "Li2Fe(SO4)2", "space_group": "P2_1/c", "property": "electronic permittivity and Born charges", "method": {"name": "HSE06 perturbation theory, with the ions held, on the structure from r²SCAN+U (U = 2.5 eV on Fe), in its magnetic order", "program": "dft", "known_error": "In our tests of HSE06 on 15 magnetic insulators, beside four in which it gave no value or didn't finish, the electronic permittivity was typically 6% from the measured one, and no crystal's mean error was much over 10%, except in two compounds of Eu, whose values were 20 and 51% too high."}, "notes": ["The indices and the reflectance, at normal incidence, hold well below the gap and above the vibrations, and the polarisability is by Clausius and Mossotti's relation. A single permittivity is a mean over directions, and the single index and the reflectance follow from the mean electronic permittivity. The principal indices are listed lowest first, and the birefringence is their spread.", "Tensors have x along a and y in the plane of a and b, and a Born tensor is that of the atom at its site's listed position, with a row for each direction of the field. An element's sites are numbered in the structure's order.", "The structure's stability wasn't tested in HSE06.", "The remaining notes are on the crystal's structure and ground state.", "In our tests on oxides, the gap in r²SCAN with a U missed measured ones by 0.5 eV on average, and was about as often too wide as too narrow.", "r²SCAN+U can choose the wrong magnetic order, or give one to a crystal that really has none."], "values": {"electronic_permittivity": 2.45, "refractive_index": 1.57, "principal_refractive_indices": [1.558, 1.567, 1.574], "birefringence": 0.016, "reflectance_below_the_gap": 0.049, "electronic_polarisability_Å3_per_formula_unit": 11.9, "electronic_permittivity_tensor": [[2.48, 0, 0], [0, 2.45, 0], [0, 0, 2.43]], "born_charges_e": [{"site": "Li", "mean": 1.12, "tensor": [[1.13, 0, -0.06], [-0.1, 1.15, -0.04], [-0.05, -0.01, 1.09]]}, {"site": "Fe", "mean": 2.47, "tensor": [[2.33, 0.09, 0.2], [-0.08, 2.59, -0.55], [-0.18, 0.14, 2.49]]}, {"site": "S", "mean": 3.71, "tensor": [[3.9, 0.09, -0.22], [-0.23, 3.58, -0.26], [0.23, -0.39, 3.65]]}, {"site": "O1", "mean": -1.42, "tensor": [[-0.95, -0.08, 0], [-0.08, -1.55, -0.5], [-0.06, -0.48, -1.77]]}, {"site": "O2", "mean": -1.58, "tensor": [[-1.12, -0.24, 0], [-0.4, -2.16, -0.72], [-0.1, -0.77, -1.45]]}, {"site": "O3", "mean": -1.52, "tensor": [[-1.83, -0.38, 0.75], [-0.36, -1.17, 0.35], [0.69, 0.37, -1.57]]}, {"site": "O4", "mean": -1.54, "tensor": [[-2.3, -0.11, -0.58], [-0.16, -1.14, -0.16], [-0.63, -0.2, -1.19]]}]}, "structure": {"cell": {"a": 5.003, "b": 8.111, "c": 8.898, "beta": 121.82}, "sites": [["Li", "4e", 0.0076, 0.1327, 0.6029], ["Fe", "2a", 0, 0, 0], ["S", "4e", 0.3335, 0.6998, 0.2977], ["O", "4e", 0.1799, 0.5841, 0.1495], ["O", "4e", 0.1947, 0.6318, 0.7403], ["O", "4e", 0.2827, 0.6523, 0.4411], ["O", "4e", 0.3249, 0.205, 0.1329]], "relaxed_in": "r²SCAN+U (U = 2.5 eV on Fe)", "starting_structure": "a calculated one from the Materials Project"}, "ground_state": {"method": "r²SCAN+U", "program": "dft", "energy_above_hull_meV_per_atom": 2, "magnetic_order": "antiferromagnetic"}, "run_times": {"this_property": ["HSE06 single point (26 atoms, 8 k-points, spin-polarised): 7.7 min on 16 vCPUs (Intel Xeon).", "HSE06 DFPT permittivity and Born charges with their ground state (26 atoms, 8 k-points, further k-points of its own for the field's response, spin-polarised): 3.6 min on 16 vCPUs (AMD EPYC).", "Together these used 3.0 vCPU-hours."]}}